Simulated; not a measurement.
{"formula": "LiBaLaSe3", "space_group": "Cmcm", "property": "spin–orbit splittings at the band edges", "method": {"name": "r²SCAN with spin–orbit coupling", "program": "dft", "known_error": "In our tests on 11 semiconductors with no atom heavier than tellurium, r²SCAN's split-off energies were typically 5% under the measured ones (in Carrier and Wei, arXiv:cond-mat/0403409), while its gaps are usually too narrow, and its spin splittings have had only one test against measurement (Sakano et al., arXiv:1205.3005)."}, "notes": ["The bands, and so the gap, were made self-consistent with spin–orbit coupling, with no atom moved.", "The crystal has an inversion, which with time reversal keeps every level twofold, so no band's spins are split.", "Coordinates of k are in the reciprocal axes of the conventional cell.", "The remaining notes are on the crystal's structure and ground state.", "The gap in r²SCAN+rVV10 is typically 20 to 30% too narrow, by our tests."], "caution": "Some of these results are doubtful; see the notes after them.", "values": {"r²SCAN_gap_without_the_coupling_eV": 2.11, "r²SCAN_gap_with_the_coupling_eV": 2.01, "valence_top_at": "Γ", "conduction_bottom_at": "zone-boundary point k = (0, 1, 0)", "valence_spin_splitting_meV": 0, "valence_spin_splitting_coefficient_α_eV_Å": 0, "conduction_spin_splitting_meV": 0, "conduction_spin_splitting_coefficient_α_eV_Å": 0}, "structure": {"cell": {"a": 4.376, "b": 13.942, "c": 11.205}, "sites": [["Li", "4c", 0, 0.4716, 0.25], ["Ba", "4c", 0, 0.7475, 0.25], ["La", "4a", 0, 0, 0], ["Se", "4c", 0, 0.0722, 0.25], ["Se", "8f", 0, 0.3628, 0.0696]], "relaxed_in": "r²SCAN+rVV10", "starting_structure": "a calculated one from the Open Quantum Materials Database"}, "ground_state": {"method": "r²SCAN+rVV10", "program": "dft", "energy_above_hull_meV_per_atom": 0, "magnetic_order": "none"}, "notes_on_the_results": {"notes": ["Without the coupling, the valence edge at Γ has three levels within 82 meV. With it, the second pair of levels there lies 42 meV lower than the first, and the third 160 meV lower. The closest fit to one threefold level has a split-off energy of 125 meV. That doesn't count as a value, since without the coupling another level lies only 95 meV beyond them, and may be among those pairs.", "Without the coupling, the conduction edge isn't a threefold level that lies clear of the other bands, so it gets no split-off energy."]}, "run_times": {"this_property": ["r²SCAN single point, 2 runs (12 atoms): 11 s (24 k-points) and 19 s (108 k-points) on 4 vCPUs (Intel Xeon).", "r²SCAN single point with band energies (12 atoms, 24 k-points, bands at 57 k-points): 10 s on 16 vCPUs (Intel Xeon).", "r²SCAN single point with band energies, 2 runs (12 atoms, 24 k-points, bands at 8 k-points): 11 to 13 s each on 4 vCPUs (Intel Xeon).", "r²SCAN+SOC single point with band energies (12 atoms, 24 k-points, with a search for the band edges over many further k-points): 40 s on 16 vCPUs (Intel Xeon).", "Together these used 17 vCPU-minutes."]}}